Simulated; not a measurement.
{"what": "The least recoil energy that knocks H off a surface, as in sputtering and in the ion step of plasma atomic layer etching", "surface": "Si(100)-(2×1), with one H on each dimer atom, then modified (added HCl: 1 in the cell, or 0.8 per nm²)", "kick": "It's given to the H atom, along the outward normal.", "series": "Other records change the material, its ending, the modifier, its coverage, the kicked atoms or the angle.", "method": "Born–Oppenheimer molecular dynamics in plane-wave PAW DFT, with r²SCAN in VASP, a cutoff of 400 eV and no dipole correction. It has a shifted 2×2 mesh, Gaussian smearing of 0.08 eV, whose free energy it follows, and the PAW files Cl, H and Si.", "search": "The kicked atoms are given one common velocity, and the rest start still, at 0 K. Velocity Verlet moves them on VASP's forces, with no thermostat and a time step that keeps each move under about 0.1 Å. As bonds stretch, the electrons are solved again from spin-polarised starts, and a lower state is taken. A trial near the threshold then goes back to about where that state became the lower. The energy that it still gains is added to the outward motion of the kicked atoms and their ligands. A trial ends once the leading atom has turned back, or has come clear, with whatever it carries, by 2.5 Å more than the covalent radii's sum and at least 4 Å, or by 0.8 Å less once it's over the whole slab and pulled by under 0.2 eV/Å. One that does neither in 1.6 ps or 700 steps, or that nears the slab's next image, counts as not leaving. One that is clear counts as leaving if it has energy to spare. That is its kinetic energy along the normal, less the binding that remains and the numerical drift of the total energy, of which a hot molecule, or one with atoms that weren't kicked, is charged only its rise's share. The binding comes from the slab and the fragment calculated apart, each neutral and as it stands. Kicks are tried until one that takes it off and one that doesn't lie within 6%. That assumes that a stronger kick never does less, which can fail where the atom runs into others or can take them with it. Where that seemed likely, a weaker kick was tried too.", "limits": "This is one site and one direction, and counts only the first flight. What leaves is taken to be neutral, and the electrons stay in their lowest state that was found. Their total spin is free to change, which a real flight may be too quick for, and would then cost more. There are no vibrations, which would spread the threshold, and no spin–orbit coupling, which would lower it for a heavy open-shell atom. It isn't the ion energy at which sputtering begins, since an ion passes on only part of its energy, and that has to be turned outwards.", "check_against_measurements": "Three thresholds in r²SCAN were checked against electron-beam damage. A threshold's largest part is the energy to free an atom, which was checked by 24 elements' cohesive energies, without zero-point or spin–orbit terms. In r²SCAN those are a mean of 0.36 eV (6%) off, and the differences between elements 0.51 eV (25%), of which 94% have the right sign. The three thresholds meet the marks that were set beforehand, but those differences miss theirs, of 20%, so a comparison between elemental solids is rough. Its bonds to other elements weren't checked.", "slab": "ClH₂₅Si₅₆, over 118 Å². The slab was cut from the bulk crystal, with 7 atomic layers and an H-capped back. The lowest 2 layers and their H are held. Of the surface before its modification: This is the flat monohydride, whereas a wafer that was last cleaned in HF is rougher and richer in H. The modified layer is the lowest, in r²SCAN+rVV10 in our DFT code, of those that learned potentials proposed after 3,954 trial structures. A plasma leaves a layer that is less ordered, and often thicker. Its lattice is r²SCAN+rVV10's, from our DFT code. Its free atoms were relaxed in r²SCAN in VASP, to a largest force of 0.03 eV/Å.", "threshold_in_r²SCAN": {"eV": 3.6, "between_eV": [3.5, 3.693], "found": "as the middle of those two kicks, to within 2.7%", "the_H_leaves_just_above_it_as": "H", "ratio_to_the_frozen_removal_energy": 1.03}, "the_kicked_atoms": {"about": "In r²SCAN, before the kick. Bonds are judged by distance, up to 1.25 times the covalent radii's sum, but none is counted between a compound's cations, and only one for an H on a non-metal. Bader's charges scatter by about 0.1 e between like atoms, and divide a bond between the host's own atoms unreliably.", "kicked_mass_Da": 1.0, "depth_of_the_H_under_the_highest_atom_Å": 0.49, "bonds_to_the_rest_Å": {"H–Si": [1.49]}, "Bader_charges_e": {"the_kicked_H": -0.61, "mean_of_the_atoms_that_hold_it": {"Si": 0.6}}, "the_slab's_gap_on_these_k_points_eV": 1.74}, "frozen_removal_energy": {"about": "The energy to take the kicked atoms far away with every atom frozen, theirs and the slab's, as single points on the r²SCAN structure. The slab and the free atoms are each neutral, and each the lowest that a few starting spins led to. The other methods start from r²SCAN's electronic states, and only rVV10 has long-range dispersion. Nothing relaxes, so it's more than a desorption energy.", "eV": {"r²SCAN": 3.5, "r²SCAN+rVV10": 3.52, "PBEsol": 3.5, "RPBE": 3.35, "HSE06": 3.49}, "the_methods": "agree that it costs energy", "spread_eV": 0.17, "spread_%_of_r²SCAN's": 4.8, "moments_in_r²SCAN_μB": {"free H": 1, "the slab that is left": 1.0}}, "trials_in_r²SCAN": [{"kick_eV": 3.5, "outcome": "the H turned back", "after_fs": 42, "steps_calculated": 40, "highest_rise_Å": 2.21, "gained_by_changes_of_spin_state_eV": 0.03, "drift_of_the_total_energy_%_of_the_kick": 0.0}, {"kick_eV": 3.693, "outcome": "H leaves", "after_fs": 19, "steps_calculated": 32, "highest_rise_Å": 2.3, "kinetic_energy_along_the_normal_eV": 0.19, "binding_that_remains_eV": 0.09, "spare_eV": 0.09, "gained_by_changes_of_spin_state_eV": 0.04, "drift_of_the_total_energy_%_of_the_kick": 0.1}, {"kick_eV": 5.203, "outcome": "H leaves", "after_fs": 10, "steps_calculated": 26, "highest_rise_Å": 2.31, "kinetic_energy_along_the_normal_eV": 1.74, "binding_that_remains_eV": 0.09, "spare_eV": 1.65, "gained_by_changes_of_spin_state_eV": 0.01, "drift_of_the_total_energy_%_of_the_kick": 0.1}], "the_slowest_flight_that_left": {"about": "In r²SCAN, after the kick of 3.693 eV. The rise, the kinetic energy and the pull are along the normal, for the centre of mass of the kicked atoms with any ligands that hung on them, less any that have broken away. Their moment is that within the PAW spheres, which hold only part of it.", "columns": ["fs", "rise_Å", "kinetic_energy_eV", "the_cell's_potential_energy_eV", "pull_back_eV_per_Å", "moment_μB"], "rows": [[2.14, 0.53, 2.59, 1.1, 2.92, 0.0], [4.95, 1.05, 1.17, 2.48, 2.38, 0.0], [9.2, 1.56, 0.51, 3.11, 0.79, 0.32], [15.28, 2.06, 0.25, 3.37, 0.32, 0.36]], "hardest_pull_eV_per_Å": 2.92, "at_a_rise_of_Å": 0.53, "as_H_comes_clear": {"angle_from_the_normal_deg": 25, "kinetic_energy_of_its_sideways_motion_eV": 0.04, "kinetic_energy_of_the_slab_eV": 0.03, "largest_move_of_an_atom_of_the_slab_Å": 0.07}}, "least_energy_of_a_particle_that_could_give_the_kick": {"about": "By the kinematics of one elastic head-on collision, from the r²SCAN threshold. They hold only for one direct hit from behind the atom, as by an electron that has crossed a thin foil, and aren't thresholds for a plasma's ions.", "an_ion_eV": {"He": 5.59, "Ne": 19.8, "Ar": 37.5, "Kr": 76.6, "Xe": 119.0}, "an_electron_keV": 1.65}, "tests_of_the_method": {"The frozen removal energy in r²SCAN on a Γ-centred 3×3 mesh": {"eV": 3.5, "difference_eV": 0.0, "difference_%": 0.0}}, "structure": {"about": "In Å, with atoms counted from 0.", "cell": [[10.872, 0.0, 0.0], [0.0, 10.872, 0.0], [0.0, 0.0, 24.8]], "symbols": ["Si", "Si", "Si", "Si", "Si", "Si", "Si", "Si", "Si", "Si", "Si", "Si", "Si", "Si", "Si", "Si", "H", "H", "H", "H", "H", "H", "H", "H", "H", "H", "H", "H", "H", "H", "H", "H", "Si", "Si", "Si", "Si", "Si", "Si", "Si", "Si", "Si", "Si", "Si", "Si", "Si", "Si", "Si", "Si", "Si", "Si", "Si", "Si", "Si", "Si", "Si", "Si", "Si", "Si", "Si", "Si", "Si", "Si", "Si", "Si", "Si", "Si", "Si", "Si", "Si", "Si", "Si", "Si", "H", "H", "H", "H", "H", "H", "H", "H", "H", "Cl"], "positions": [[5.436, 5.436, 2.928], [8.154, 8.154, 2.928], [5.436, 0.0, 2.928], [8.154, 2.718, 2.928], [0.0, 5.436, 2.928], [2.718, 8.154, 2.928], [0.0, 0.0, 2.928], [2.718, 2.718, 2.928], [9.513, 6.795, 4.287], [1.359, 9.513, 4.287], [9.513, 1.359, 4.287], [1.359, 4.077, 4.287], [4.077, 6.795, 4.287], [6.795, 9.513, 4.287], [4.077, 1.359, 4.287], [6.795, 4.077, 4.287], [4.63, 4.63, 2.006], [6.242, 6.242, 2.006], [7.348, 7.348, 2.006], [8.959, 8.959, 2.006], [4.632, 10.068, 2.0], [6.239, 0.804, 2.0], [7.35, 1.914, 2.0], [8.957, 3.522, 2.0], [0.804, 6.239, 2.0], [10.068, 4.632, 2.0], [3.522, 8.957, 2.0], [1.914, 7.35, 2.0], [0.806, 0.806, 2.006], [10.066, 10.066, 2.006], [1.912, 1.912, 2.006], [3.524, 3.524, 2.006], [8.176, 5.415, 5.64], [0.018, 8.147, 5.644], [8.149, 0.017, 5.644], [10.846, 2.743, 5.644], [2.702, 5.44, 5.645], [5.413, 8.177, 5.641], [2.742, 10.847, 5.643], [5.439, 2.703, 5.644], [1.36, 6.794, 7.042], [4.077, 9.51, 7.081], [1.359, 1.36, 6.916], [4.05, 4.051, 6.964], [6.794, 6.795, 6.915], [9.54, 9.538, 6.959], [6.794, 1.36, 7.039], [9.51, 4.082, 7.081], [0.009, 5.462, 8.453], [2.712, 8.123, 8.452], [0.044, 0.036, 8.297], [2.676, 2.675, 8.302], [5.433, 5.433, 8.232], [8.162, 8.156, 8.229], [5.46, 0.011, 8.447], [8.121, 2.715, 8.447], [4.153, 6.715, 9.719], [6.862, 9.434, 9.706], [4.041, 1.405, 9.734], [6.715, 4.152, 9.72], [9.44, 6.871, 9.719], [1.318, 9.547, 9.734], [9.551, 1.323, 9.719], [1.403, 4.037, 9.735], [3.225, 4.929, 10.947], [5.945, 7.644, 10.935], [2.814, -0.094, 11.064], [4.934, 3.222, 10.95], [7.647, 5.944, 10.934], [10.37, 8.654, 10.944], [8.658, 10.364, 10.91], [-0.097, 2.809, 11.067], [5.581, 8.017, 12.33], [8.012, 5.579, 12.332], [0.568, 2.133, 12.208], [-1.074, 3.782, 11.632], [2.138, 0.578, 12.201], [10.705, 8.3, 12.353], [3.786, -1.067, 11.639], [5.316, 2.859, 12.345], [2.862, 5.312, 12.341], [8.11, 10.898, 12.846]], "held_atoms": [0, 1, 2, 3, 4, 5, 6, 7, 8, 9, 10, 11, 12, 13, 14, 15, 16, 17, 18, 19, 20, 21, 22, 23, 24, 25, 26, 27, 28, 29, 30, 31], "kicked_atoms": [77], "direction_of_the_kick": [0, 0, 1], "moves_of_over_0.2_Å_by_the_end_of_the_trial_at_3.693_eV": {"H 77": [-0.3, 0.32, 2.3]}}, "run_times": ["r²SCAN relaxation in VASP (82 atoms): 261 s on 32 vCPUs (AMD EPYC).", "single point in VASP (r²SCAN), 6 runs (81 to 82 atoms): 91 to 369 s each on 32 vCPUs (AMD EPYC, Intel Xeon).", "single points of a free atom or molecule in VASP, in several spin states (r²SCAN) (1 atoms): 19 s on 16 vCPUs (Intel Xeon).", "a leg of a r²SCAN trajectory in VASP, 3 runs (82 atoms): 1,294 to 2,746 s each on 32 vCPUs (AMD EPYC, Intel Xeon).", "single points in VASP (r²SCAN, r²SCAN+rVV10, PBEsol, RPBE), 2 runs (81 to 82 atoms): 163 to 164 s each on 32 vCPUs (AMD EPYC).", "single points of a free atom or molecule in VASP, in several spin states (r²SCAN, r²SCAN+rVV10, PBEsol, RPBE) (1 atoms): 44 s on 16 vCPUs (Intel Xeon).", "r²SCAN single point in VASP, with Bader's charges by critic2 (82 atoms): 147 s on 32 vCPUs (AMD EPYC).", "single points in VASP (r²SCAN, HSE06), 2 runs (81 to 82 atoms): 595 to 1,376 s each on 32 vCPUs (AMD EPYC).", "single points of a free atom or molecule in VASP, in several spin states (r²SCAN, HSE06) (1 atoms): 64 s on 16 vCPUs (AMD EPYC)."]}